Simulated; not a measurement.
{"formula": "ScZn5", "space_group": "P6/mmm", "property": "plasma frequency and Fermi velocity", "method": {"name": "r²SCAN", "program": "The DFT code and BoltzTraP2 26.3.1", "known_error": "In our tests on 28 metals, its plasma frequencies missed the measured ones by 13% in the median and were mostly too high, most of all in the magnets Fe and FeSn, at 1.7 and 2.6 times the measured."}, "notes": ["BoltzTraP2 interpolated the bands from 444 irreducible k-points. The sums over the Fermi surface are at 300 K, without spin–orbit coupling. The plasma frequency is Drude's, unscreened. All electrons are taken to have one mean free path λ, which isn't calculated. Correlations that make electrons heavier are left out."], "caution": "The crystal's structure or ground state is in some doubt; see the notes after the results.", "values": {"plasma_frequency_eV": 5.21, "rms_fermi_velocity_1e5_m_per_s": 7.09, "resistivity_times_mean_free_path_1e-16_ohm_m2": 13.3, "lowest_plasma_frequency_eV": 4.96, "highest_plasma_frequency_eV": 5.67, "resistivity_times_mean_free_path_along_best_axis_1e-16_ohm_m2": 12.0, "resistivity_times_mean_free_path_along_worst_axis_1e-16_ohm_m2": 14.1}, "structure": {"cell": {"a": 5.127, "c": 4.113}, "sites": [["Sc", "1a", 0, 0, 0], ["Zn", "2c", "1/3", "2/3", 0], ["Zn", "3g", 0.5, 0, 0.5]], "relaxed_in": "r²SCAN", "starting_structure": "a calculated one from the Open Quantum Materials Database"}, "ground_state": {"method": "r²SCAN", "program": "dft", "energy_above_hull_meV_per_atom": 24, "magnetic_order": "none"}, "notes_on_the_results": {"notes": ["The plasma frequency is 4.96 eV in the ab plane and 5.67 along c, with a root mean square of 5.21. On their own k-mesh, these sums have 0.32 states per eV and atom at the Fermi level.", "The resistivity times λ is 14.1 × 10⁻¹⁶ Ω m² in the ab plane and 12.0 along c, with a harmonic mean of 13.3.", "The remaining notes are on the crystal's structure and ground state.", "Another structure of this formula, one built by analogy with a form of LuZn₅, in space group P6_3/mmc, lies 6 meV per atom below the crystal."]}, "run_times": {"this_property": ["r²SCAN single point with band energies, 4 runs (6 atoms, 640 k-points): from 9 s (bands at 189 k-points) to 17 s (bands at 72 k-points) on 4 vCPUs, summing to 52 s.", "r²SCAN single point with band energies (6 atoms, 640 k-points, bands at 444 k-points): 9 s on 16 vCPUs (Intel Xeon).", "BoltzTraP2, band interpolation and Boltzmann transport, 3 runs (6 atoms, 5 bands): from 8 s (72 irreducible k-points) to 11 s (189 irreducible k-points) on 4 vCPUs (AMD EPYC), summing to 27 s.", "Together these used 7.7 vCPU-minutes."]}}